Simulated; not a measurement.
{"formula": "Sc5Ge4", "space_group": "Pnma", "property": "vacancy", "of": {"defect": "Ge vacancy", "site": ["Ge", "8d", 0.2199, 0.0434, 0.0312], "charge": 0}, "method": {"name": "r²SCAN supercell, relaxed in a fixed cell", "program": "dft", "known_error": "In 25 pure metals the vacancy's energy was 0.3 eV from the measured one on average and up to 1.1 eV off; no alloy or metallic compound was checked, and of magnetic compounds only two oxides, whose O vacancies were 0.3 and 0.9 eV too high."}, "notes": ["It is in a supercell of 72 atoms that repeats every 10.2 Å.", "In the compound the chemical potential of Ge is at most its element's, and wherever it is lower, the vacancy costs less by as much.", "An element's sites are numbered in the order in which the structure lists them."], "structure": {"cell": {"a": 7.162, "b": 13.773, "c": 7.228}, "sites": [["Sc", "4c", 0.2128, 0.25, 0.0025], ["Sc", "8d", 0.0332, 0.1009, 0.6762], ["Sc", "8d", 0.1204, 0.6191, 0.8384], ["Ge", "4c", 0.08, 0.25, 0.3801], ["Ge", "4c", 0.3406, 0.25, 0.6412], ["Ge", "8d", 0.2199, 0.0434, 0.0312]], "relaxed_in": "r²SCAN", "starting_structure": "a calculated one from the Materials Project"}, "values": {"formation_energy_with_its_atom_put_in_its_element_eV": 2.26, "the_same_with_no_atom_moved_eV": 2.55, "element_as": "Ge (space group Fd-3m)", "change_of_net_moment_muB": 0.0}, "ground_state": {"method": "r²SCAN", "program": "dft", "energy_above_hull_meV_per_atom": 0, "magnetic_order": "none"}, "notes_on_the_results": {"notes": ["Of the sites that DFT relaxed, the cheapest is Ge3.", "Relaxing moves the nearest atoms: 7 Sc by between 0.05 Å inwards and 0.11 Å outwards.", "A learned potential (PET-OMat) gave DFT its first guesses, and found no other low minimum by pushing the atoms around this vacancy. Also relaxed: Ge1, 0.03 eV higher (its largest move is Sc's 0.23 Å); Ge2, 0.63 eV higher (its largest move is Sc's 0.20 Å). Part of that comparison is only on the relaxation's coarser k-points."]}, "run_times": {"this_property": ["The learned potential PET-OMat, relaxations of a supercell with a vacancy (71 atoms, 3 defect positions): 56 s on 16 vCPUs (AMD EPYC).", "r²SCAN relaxation in a fixed cell, 5 runs (16 k-points): from 84 s (71 atoms, 4 steps) to 7.6 min (71 atoms, spin-polarised, 4 steps) on 16 vCPUs (AMD EPYC), summing to 15 min.", "r²SCAN single point, 13 runs: from 20 s (36 atoms, 32 k-points) to 14 min (71 atoms, 16 k-points, spin-polarised) on 16 vCPUs, summing to 73 min.", "Together these used 24 vCPU-hours.", "Its runs, timed or not, include those on the perfect crystal, but not any shared ones behind its element's energy."]}}